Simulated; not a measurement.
{"formula": "TiIrZnAl", "space_group": "F-43m", "property": "band gap under pressure", "method": {"name": "r²SCAN, from cells of slightly less and more volume with the shape and atoms relaxed, at 0 K", "program": "dft", "known_error": "In our tests of r²SCAN on nine mostly stiff crystals without moments, the gap's dE/d ln V was on average 1.0 eV from the measured one and its dE/dP 7 meV per GPa, though a soft crystal's error per GPa can be many times that."}, "notes": ["The slopes leave out spin–orbit coupling, which can change them.", "The remaining notes are on the crystal's structure and ground state.", "In an intermetallic compound, boride, carbide or silicide of a transition metal, the gap in r²SCAN can be too wide as well as too narrow."], "values": {"gap_slope_with_pressure_meV_per_GPa": 8.3, "gap_slope_with_log_volume_eV": -1.53, "least_direct_gap_slope_with_log_volume_eV": -1.74, "hydrostatic_bulk_modulus_GPa": 185}, "structure": {"cell": {"a": 6.117}, "sites": [["Ti", "4a", 0, 0, 0], ["Ir", "4c", 0.25, 0.25, 0.25], ["Zn", "4d", 0.75, 0.75, 0.75], ["Al", "4b", 0.5, 0.5, 0.5]], "relaxed_in": "r²SCAN", "starting_structure": "a calculated one from the Alexandria database"}, "ground_state": {"method": "r²SCAN", "program": "dft", "energy_above_hull_meV_per_atom": 0, "band_gap_eV": 0.42, "band_gap_with_spin_orbit_eV": 0.39, "magnetic_order": "none"}, "notes_on_the_results": {"notes": ["With 2% less and more volume (steps of 0.02 in ln V), and the shape and atoms relaxed, the pressure changes by +3.86 and −3.53 GPa, which is a bulk modulus of 185 GPa.", "The r²SCAN gap changes by +31 meV when squeezed and by −30 meV when stretched, so dE/d ln V is −1.53 eV and dE/dP is 8.3 meV per GPa.", "The least direct gap changes by +35 meV when squeezed and by −35 meV when stretched, so its dE/d ln V is −1.74 eV and its dE/dP is 9.4 meV per GPa."]}, "run_times": {"this_property": ["r²SCAN relaxation in a fixed cell, 3 runs (4 atoms, 9×9×9 k-mesh, 1 step): 6 to 7 s each on 4 vCPUs (AMD EPYC), summing to 19 s.", "r²SCAN single point with band energies, 3 runs (4 atoms, 7×7×7 k-mesh, bands at 34 k-points): 6 s each on 4 vCPUs (AMD EPYC), summing to 18 s.", "Together these used 2.5 vCPU-minutes."]}}